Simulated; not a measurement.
{"formula": "GdYO2Br2", "space_group": "P4mm", "property": "electric field gradients and quadrupole couplings", "method": {"name": "r²SCAN+rVV10", "program": "dft", "known_error": "In our tests on 74 crystals, none a known magnet or with a U, 83 quadrupole couplings lay typically 10% from the measured ones, but small ones can be far off, and in four salts with nearly degenerate d orbitals Fe's Mössbauer splittings were mostly 1.6 to 3 times too large."}, "notes": ["The gradients are for atoms at rest. Vzz is the tensor's principal value of largest size. A coupling is the size of eQVzz/h, for the isotope's tabulated quadrupole moment Q (Stone, IAEA, INDC(NDS)-0833, 2021). A site's number counts its element's sites in the structure's order.", "Spin–orbit coupling is left out, which can move the gradients at and beside Gd. In our tests it moved some heavy elements' by next to nothing, and Bi's in Bi₂Se₃ by over half.", "The gradient at Gd is less sure than the known error says: in our tests on three metals, Gd's was 0.4 to 1.6 times the measured one.", "The gradients are those of the magnetic state, whose order, uneven filling of the orbitals or slight distortion can give a site a gradient or an asymmetry that the structure's symmetry forbids. Where it makes a site's atoms differ, the largest is given. An NQR line leaves out the hyperfine field of that order, which would split it.", "The remaining notes are on the crystal's structure and ground state.", "The gap in r²SCAN+rVV10 is typically 20 to 30% too narrow, by our tests.", "r²SCAN+rVV10 can choose the wrong magnetic order, or give one to a crystal that really has none."], "structure": {"cell": {"a": 3.857, "c": 8.168}, "sites": [["Gd", "1a", 0, 0, 0], ["Y", "1b", 0.5, 0.5, 0.2802], ["O", "2c", 0.5, 0, 0.1438], ["Br", "1a", 0, 0, 0.479], ["Br", "1b", 0.5, 0.5, 0.804]], "relaxed_in": "r²SCAN+rVV10", "starting_structure": "a calculated one from the Open Quantum Materials Database"}, "values": {"sites": {"Gd": {"Vzz_1e21_V_per_m2": 13.6, "asymmetry": 0.0, "isotope": "155Gd", "quadrupole_coupling_size_MHz": 419, "highest_NQR_line_MHz": 209}, "Y": {"Vzz_1e21_V_per_m2": 8.13, "asymmetry": 0.0}, "O": {"Vzz_1e21_V_per_m2": 0.86, "asymmetry": 0.3, "isotope": "17O", "quadrupole_coupling_size_MHz": 0.535, "highest_NQR_line_MHz": 0.158}, "Br1": {"Vzz_1e21_V_per_m2": -7.86, "asymmetry": 0.0, "Vzz_axis": "along c", "isotope": "79Br", "quadrupole_coupling_size_MHz": 58.7, "highest_NQR_line_MHz": 29.3}, "Br2": {"Vzz_1e21_V_per_m2": -6.52, "asymmetry": 0.0, "Vzz_axis": "along c", "isotope": "79Br", "quadrupole_coupling_size_MHz": 48.6, "highest_NQR_line_MHz": 24.3}}}, "ground_state": {"method": "r²SCAN+rVV10", "program": "dft", "energy_above_hull_meV_per_atom": 1, "magnetic_order": "antiferromagnetic"}, "notes_on_the_results": {"notes": ["By Löwdin's projections, Br1's p orbital along the axis of Vzz holds 1.86 electrons, and the two across it 1.81 each on average; Br2's p orbital along the axis of Vzz holds 1.84 electrons, and the two across it 1.80 each on average. These counts move charge from anions to cations, so they compare only between sites with like neighbours, and to about 0.03 electron. In our tests an imbalance of under 0.2 electron followed the gradient poorly."]}, "run_times": {"this_property": ["r²SCAN+rVV10 single point with electric field gradients (12 atoms, 150 k-points, spin-polarised): 89 s on 4 vCPUs (Intel Xeon).", "r²SCAN+rVV10 single point (12 atoms, 150 k-points, spin-polarised): 93 s on 4 vCPUs (Intel Xeon).", "Together these used 12 vCPU-minutes."]}}